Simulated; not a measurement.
{"formula": "ZrNi2Ge3", "space_group": "I4/mmm", "property": "relaxed structure and formation energy", "method": {"name": "r²SCAN", "program": "dft", "known_error": "On alloys and other crystals with few anions or none in our tests, it missed measured formation enthalpies by 0.05 eV per atom and volumes by 1.5% on average. Its competing phases and elements may have used any of our builds. Put on one zero, their energies agreed within 0.13 meV per atom in nine of ten, but about one magnetic run in fifty ended in another state."}, "notes": ["A learned potential took the relaxation's first steps, and DFT finished it. No distortion of lower symmetry was looked for, except any that an order of spins or orbitals brings, so the crystal may be unstable against one.", "The hull is built from a list of measured and predicted phases of these elements, in the same method. Most of those were relaxed by a learned potential and then loosely by DFT, which in a few left the potential's cell as it was.", "In our tests the cohesive energies of 22 transition metals missed by 0.4 eV per atom on average, and a compound carries its elements' errors in proportion.", "The states at the Fermi level are averaged over about 0.1 eV.", "A label such as Ni1 counts that element's sites, in the structure's order.", "The formation energy is relative to ω-Zr (lower in r²SCAN than its usual form), ferromagnetic fcc Ni and diamond Ge.", "Our list of phases has no other structure of this formula, so none was compared."], "structure": {"cell": {"a": 3.917, "c": 23.904}, "sites": [["Zr", "4e", 0, 0, 0.1538], ["Ni", "4d", 0, 0.5, 0.25], ["Ni", "4e", 0, 0, 0.3993], ["Ge", "4e", 0, 0, 0.3044], ["Ge", "8g", 0, 0.5, 0.0519]], "relaxed_in": "r²SCAN", "before_relaxation": {"source": "a calculated one, made by putting other elements into a structure from the Materials Project or the Crystallography Open Database and relaxing it with the learned potential PET-OMat", "space_group": "I4/mmm", "cell": {"a": 3.968, "c": 23.897}, "sites": [["Zr", "4e", 0, 0, 0.153], ["Ni", "4d", 0, 0.5, 0.25], ["Ni", "4e", 0, 0, 0.3984], ["Ge", "4e", 0, 0, 0.3036], ["Ge", "8g", 0, 0.5, 0.0524]]}}, "values": {"formation_energy_eV_per_atom": -0.486, "energy_above_hull_meV_per_atom": 36, "cohesive_energy_eV_per_atom": 4.93, "band_gap_eV": 0.0, "states_at_fermi_level_per_eV_per_atom": 0.31, "unenhanced_sommerfeld_coefficient_mJ_per_K2_per_mol_of_atoms": 0.74, "density_g_per_cm3": 7.72, "volume_Å3_per_atom": 15.28, "magnetic_order": "none", "dimensions_of_bonding": 3, "is_polar": false, "nearest_neighbours_Å": {"Ni–Ge": 2.27, "Zr–Ge": 2.95}, "neighbours": {"Zr": "8 Ge (4 at 2.95 and 4 at 3.13 Å) and 8 Ni (4 at 3.02 and 4 at 3.05 Å)", "Ni1": "4 Ge at 2.35 Å, 4 Ni at 2.77 Å and 4 Zr at 3.02 Å [distorted cuboctahedron]", "Ni2": "5 Ge (1 at 2.27 and 4 at 2.28 Å) and 4 Zr at 3.05 Å", "Ge1": "5 Ni (1 at 2.27 and 4 at 2.35 Å) and 4 Zr at 2.95 Å", "Ge2": "2 Ni at 2.28 Å, 5 Ge (1 at 2.48 and 4 at 2.77 Å) and 2 Zr at 3.13 Å"}, "shortest_distances_of_other_pairs_Å": {"Zr–Zr": 3.92}, "lowest_mixture_of_other_formulas": [{"formula": "Zr3Ni4Ge4", "space_group": "Immm", "share_of_atoms": 0.611, "formation_energy_eV_per_atom": -0.759, "structure_is_by_analogy": true}, {"formula": "NiGe", "space_group": "Pnma", "share_of_atoms": 0.222, "formation_energy_eV_per_atom": -0.263, "structure_is_from": "the Materials Project"}, {"formula": "Ge", "share_of_atoms": 0.167}], "energy_above_that_mixture_meV_per_atom": 36}, "notes_on_the_results": {"notes": ["No lower state came from starting with parallel or opposed spins."]}, "run_times": {"relaxation_and_ground_state": ["The learned potential PET-OMat, first guess at the structure, which DFT may not use (12 atoms): 8 s on 4 vCPUs (Intel Xeon).", "r²SCAN single point, 11 runs: from 9 s (12 atoms, 200 k-points, light settings) to 47 s (24 atoms, 100 k-points, spin-polarised, light settings) on 4 vCPUs, summing to 4.6 min.", "r²SCAN relaxation (12 atoms, 200 k-points, 6 steps): 18 s on 4 vCPUs (Intel Xeon 6975P-C).", "r²SCAN single point with band energies (12 atoms, 256 k-points, bands at 119 k-points): 20 s on 4 vCPUs (Intel Xeon 6975P-C).", "Together these used 21 vCPU-minutes."]}}